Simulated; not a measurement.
{"formula": "CuZn3", "space_group": "Cmcm", "property": "plasma frequency and Fermi velocity", "method": {"name": "r²SCAN", "program": "The DFT code and BoltzTraP2 26.3.1", "known_error": "In our tests on 28 metals, its plasma frequencies missed the measured ones by 13% in the median and were mostly too high, most of all in the magnets Fe and FeSn, at 1.7 and 2.6 times the measured."}, "notes": ["BoltzTraP2 interpolated the bands from 2184 irreducible k-points. The sums over the Fermi surface are at 300 K, without spin–orbit coupling. The plasma frequency is Drude's, unscreened. All electrons are taken to have one mean free path λ, which isn't calculated. Correlations that make electrons heavier are left out."], "caution": "The crystal's structure or ground state is in some doubt; see the notes after the results.", "values": {"plasma_frequency_eV": 8.73, "rms_fermi_velocity_1e5_m_per_s": 13.6, "resistivity_times_mean_free_path_1e-16_ohm_m2": 8.98, "lowest_plasma_frequency_eV": 8.62, "highest_plasma_frequency_eV": 8.8, "resistivity_times_mean_free_path_along_best_axis_1e-16_ohm_m2": 8.75, "resistivity_times_mean_free_path_along_worst_axis_1e-16_ohm_m2": 9.27}, "structure": {"cell": {"a": 5.347, "b": 9.286, "c": 4.241}, "sites": [["Cu", "4c", 0, 0.0836, 0.25], ["Zn", "4c", 0, 0.584, 0.25], ["Zn", "8g", 0.2441, 0.8364, 0.25]], "relaxed_in": "r²SCAN", "starting_structure": "a calculated one from the Open Quantum Materials Database"}, "ground_state": {"method": "r²SCAN", "program": "dft", "energy_above_hull_meV_per_atom": 18, "magnetic_order": "none"}, "notes_on_the_results": {"notes": ["The plasma frequency is 8.80 eV along b, 8.76 along c and 8.62 along a, with a root mean square of 8.73. On their own k-mesh, these sums have 0.21 states per eV and atom at the Fermi level.", "The resistivity times λ is 8.75 × 10⁻¹⁶ Ω m² along c, 8.93 along b and 9.27 along a, with a harmonic mean of 8.98.", "The remaining notes are on the crystal's structure and ground state.", "Another structure of this formula, one from the Materials Project in space group P6_3/mmc, lies 18 meV per atom below the crystal."]}, "run_times": {"this_property": ["r²SCAN single point with band energies (8 atoms, 420 k-points, bands at 125 k-points): 29 s on 4 vCPUs (Intel Xeon).", "r²SCAN single point with band energies, 7 runs (8 atoms, 420 k-points): from 8 s (bands at 325 k-points) to 38 s (bands at 1,092 k-points) on 16 vCPUs, summing to 2.0 min.", "BoltzTraP2, band interpolation and Boltzmann transport, 4 runs (8 atoms): from 9 s (6 bands, 822 irreducible k-points) to 29 s (6 bands, 2,184 irreducible k-points) on 4 vCPUs (AMD EPYC), summing to 59 s.", "Together these used 38 vCPU-minutes."]}}